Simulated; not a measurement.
{"fragment": "WBr5", "formula": "WBr5", "covered_by": "I*, 7 in the cell, or 5.6 a nm²", "face": "tetragonal WSi₂(112)", "about": "Part of a network of reactions for the thermal atomic layer deposition of WSi2 on itself. The slab was cut from the crystal at rev-vdW-DF2's lattice (a = 3.226, c = 7.858 Å), and is 8.4 Å thick, with its lowest 57% of atoms held and Si outermost. In rev-vdW-DF2 it had the lowest surface energy of 19 endings of 9 low-index faces that aren't polar, each in its smallest cell, at chemical potentials midway between those of the film's equilibria with its two neighbouring solids. In rev-vdW-DF2's tests of this slab with Cl, CO and an adatom, a finer k-mesh than the energies' moved an energy of adsorption by up to 0.005 eV (0.3%), a wider cell (where the site was the same) by 0.04 eV (2.4%), and more held layers by 0.09 eV (5.5%), where the percentages are of those energies' mean size. Its outer atoms shift off their symmetric places, in patterns that lie within 0.02 eV a cell of one another. The film is taken to be this form of the crystal, though it may grow in another, or be amorphous.", "method": "Plane-wave PAW DFT in our DFT code. rev-vdW-DF2 made the structures and vibrations, from starts that learned potentials proposed, and r²SCAN+rVV10, optB88-vdW and RPBE are single points on those structures. optB88-vdW is close kin to rev-vdW-DF2, so their agreement shows little. RPBE has no dispersion, so it binds large fragments too weakly, to the slab and to each other. A star marks what is adsorbed. Energies are electronic, with no zero-point energy unless they say so. PET-MAD ran with D3 dispersion. The slab is W24Si60, with its lowest 48 atoms held, in a cell of 1.24 nm² by 30 Å, with a dipole correction. Its k-mesh is 2×2 shifted for structures and 3×3 for energies, which are extrapolated from a Gaussian smearing of 0.2 eV. Each energy had a search for lower electronic states. rev-vdW-DF2's also tested for a magnet, and the other methods have spin only where it found one. In a bond or a structure the slab's atoms are marked (s) and the layer's (l), and z is from the slab's highest atom under the layer alone. Atoms count as bonded within 1.22 times the sum of their covalent radii plus 0.1 Å, and hollows of different stacking aren't told apart. Wavenumbers are with the slab held still, so by the reduced mass the stretch of a bond to one of its atoms is too low, by up to about half where that atom is much the lighter. The layer is held still too, so the stretch of a heavy atom's bond to one of its light atoms can be several times too low. The layer's copies are spectators, and whatever the equation names is added to them. Every structure has that same count, which stay whole on the slab but are arranged anew, and its energy is taken against the layer alone, as its own search arranged it, which needn't be the lowest way. What is added can squeeze the spectators into the rest of a small cell, which can cost more than on a wide face at this coverage. Only a metal atom that is added, bare or in a complex, may bond to spectators, and not if one of its ligands is their like. Any other bond to one counts as another species, and so as another step. Whether such a layer would form, or last at a process's temperature, isn't tested here.", "the_layer_alone_in_rev-vdW-DF2": {"copies_by_their_bonds": {"I to 1 Si": 6, "I to 2 Si and 1 W": 1}, "it_rebuilds_the_face": "It moves atoms of the slab by up to about 1.4 Å."}, "known_errors": ["Against 9 binding energies of H, O and small molecules on Ru, Rh and Ir, derived from measurements, the mean absolute error was 0.33 eV (29% of the mean size) in rev-vdW-DF2, 0.49 (43%) in r²SCAN+rVV10, 0.33 (29%) in optB88-vdW and 0.29 (25%) in RPBE. In rev-vdW-DF2, all of them were too strong. RPBE's error is mostly that of NH₃ and two alkanes, which it binds too weakly or not at all. In rev-vdW-DF2, 7 differences between them of over 0.2 eV (0.61 on average) were 25% off, and 100% had the right sign. So rev-vdW-DF2 missed our pass mark (0.2 eV and 25%, with differences under 50% off and 85% right in sign). Trends between faces are barely tested. No measured case had a halogen, a precursor or a large ligand, or was on Mo or a compound.", "In all 26 whole reactions that were checked against tabulated enthalpies (of metal halides, carbonyls and RuO₄), all four methods put the way from the gaseous precursor to the film too far uphill, by a mean 1.6 to 1.9 eV a molecule (47% to 57% of the mean size). Their spread doesn't show this error, and how it's shared among the steps is unknown.", "That check is of clean faces. Among spectators only two values were checked, water's binding among O on Ru and CO's barrier to burning among O on Rh (with 0.44 of a layer, against the measured 0.5), and the mean absolute error was 0.18 eV (20% of the mean size) in rev-vdW-DF2, 0.33 (37%) in r²SCAN+rVV10, 0.18 (21%) in optB88-vdW and 0.27 (30%) in RPBE. These are too few for a pass.", "A lower arrangement may exist. A fragment that is no step's reactant has seldom had such a start.", "Of 161 random states and tops on covered faces, a search twice as long from another seed found one lower by over 0.1 eV for 29 (18%), by 1.12 eV at most, and only a higher one for 25. It found one for 1 of the 2 that had none.", "In 14 random cases with no spin in the narrower cells, VASP's r²SCAN+rVV10 gave the saddles' heights over their two ends within 0.008 eV of this program's on average (1.0% of their mean size), and 0.04 eV at worst."], "search": "The learned potential PET-MAD relaxed 112 starts, and then 96 changes to the lowest. The starts brought the free molecule down onto the layer or into a hole in it, or took its poses from the clean face, so a lower form may lie behind a barrier. Some were set aside, as two spectators came within bonding distance (32 starts); one of the slab's atoms left its site (2 starts); it bonded to a spectator (2 starts); a spectator rose out of contact with the slab (1 start); it broke up (1 start). Another learned potential relaxed the lowest again. DFT relaxed 5 of the proposed structures.", "reaction": "WBr5(g) → WBr5*", "its_energy_eV": {"covered": {"rev-vdW-DF2": -0.6, "r²SCAN+rVV10": -0.64, "optB88-vdW": -0.79, "RPBE": 0.32, "range": "1.11 eV, 189% of their mean size (0.19 eV without RPBE)", "signs": "differ, but only by RPBE's"}, "clean": {"rev-vdW-DF2": -3.42, "r²SCAN+rVV10": -3.75, "optB88-vdW": -3.39, "RPBE": -1.75}}, "rise_from_the_clean_face_eV": {"rev-vdW-DF2": 2.82, "r²SCAN+rVV10": 3.12, "optB88-vdW": 2.6, "RPBE": 2.07, "range": "1.05 eV, 40% of their mean size (0.52 eV without RPBE)", "signs": "agree"}, "in_rev-vdW-DF2": {"bonded": "it lies clear of the slab", "bonded_on_the_clean_face": "W to 2 Si and 1 W; Br to 1 Si (×4)", "bonds_to_the_slab_Å": "none, and the nearest contact is 4.98 Å", "own_bonds_Å": {"W1–Br2": 2.41, "W1–Br3": 2.39, "W1–Br4": 2.48, "W1–Br5": 2.48, "W1–Br6": 2.39}, "bader_charge_e": -0.1, "bader_charges_e": {"W1": 1.72, "Br2": -0.35, "Br3": -0.33, "Br4": -0.41, "Br5": -0.41, "Br6": -0.33}, "work_function_eV": {"the_layer_alone": 5.13, "with_it": 5.3}, "moment_of_the_cell_μB": 1.04, "wavenumbers_cm-1": "8 13 13 19 23 28 47 50 90 95 106 112 113 188 229 233 268 274", "to_the_nearest_spectators_Å": ["Br5–I(l) 3.83", "Br2–I(l) 4.00", "Br2–I(l) 4.02"], "structure_Å": "W1 0.00 0.00 5.59; Br2 -2.30 0.00 4.88; Br3 0.55 -0.55 7.85; Br4 -0.21 2.40 6.19; Br5 0.14 -2.40 4.95; Br6 1.77 0.53 4.07; I(l) 2.82 -2.68 2.23; I(l) -1.05 2.78 2.29; I(l) -4.24 -2.30 2.22"}, "notes": ["WBr5* is bound differently on the clean face (W to 2 Si and 1 W; Br to 1 Si (×4)), so the two faces' values are of unlike states."], "doubts": ["Some of these results are doubtful; see the notes after them."], "notes_on_the_results": {"doubts": ["WBr5*, with the layer, moves an atom of the slab by about 1.43 Å, so it doesn't simply lie on the face as that was cut."]}, "run_times": ["a search for a fragment's layers with the learned potential PET-MAD (102 atoms): 2,948 s on 16 vCPUs (AMD EPYC).", "anneals by molecular dynamics, and relaxations with a learned potential, and not DFT (91 atoms): 115 s on one shared H100.", "relaxations with a learned potential, and not DFT, 2 runs (91 to 97 atoms): 1 s each on one shared H100.", "rev-vdW-DF2 relaxation of a slab in our DFT code, 9 runs (91 to 97 atoms): 81 to 815 s each on 16 vCPUs (AMD EPYC, Intel Xeon).", "rev-vdW-DF2 single point on a slab in our DFT code, with a search for lower electronic states, 4 runs (91 to 97 atoms): 56 to 406 s each on 16 vCPUs (AMD EPYC, Intel Xeon).", "a search for a fragment's poses with the learned potential PET-MAD (90 atoms): 1,563 s on 16 vCPUs (Intel Xeon).", "a search for a fragment's poses among spectators with the learned potential PET-MAD (97 atoms): 1,045 s on 16 vCPUs (Intel Xeon).", "r²SCAN+rVV10 single point on a slab in our DFT code, with a search for lower electronic states, 2 runs (91 to 97 atoms): 198 to 643 s each on 16 vCPUs (AMD EPYC).", "optB88-vdW single point on a slab in our DFT code, with a search for lower electronic states, 2 runs (91 to 97 atoms): 144 to 313 s each on 16 vCPUs (AMD EPYC, Intel Xeon).", "RPBE single point on a slab in our DFT code, with a search for lower electronic states, 2 runs (91 to 97 atoms): 88 to 389 s each on 16 vCPUs (Intel Xeon).", "rev-vdW-DF2 force constants of an adsorbate by finite differences in our DFT code (97 atoms): 2,126 s on 16 vCPUs (Intel Xeon)."]}